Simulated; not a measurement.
{"formula": "Ba2Ag2ZnO2Se2", "space_group": "Cmce", "property": "Seebeck coefficient against doping and temperature", "of": {"carriers": "electrons"}, "method": {"name": "Boltzmann equation at a constant relaxation time, on HSE06's bands with spin–orbit coupling, as our own script fitted them to its levels and r²SCAN's", "program": "The DFT code and BoltzTraP2 26.3.1", "known_error": "In our only tests with gaps over 1 eV in r²SCAN, on three oxides and TiCoSb, whose gaps reach 2.2 eV, it fell short of all 14 measured coefficients, typically by a third. Our checks add no k-points between the lines that a note describes, so a value can occasionally be off by several times what they show, above all where many bands cross near an edge, as in a supercell."}, "notes": ["Each mass is that of one parabolic band with as many electrons and the same conductivity or Seebeck coefficient.", "The values without an axis are for grains of all orientations side by side.", "While one sign of carrier conducts, the coefficient depends on how the relaxation time changes with energy, and not on its length. The second set of values has scattering in proportion to the density of states, which in doped crystals missed measurements by more, nearly always falling short, and sometimes had the wrong sign.", "The highest power factor is sought among the dopings of 10¹⁷ to 10²¹ per cm³ that give the coefficient the carriers' own sign, and leave the Fermi level within 0.5 eV of the gap.", "Doping only moves the Fermi level in the static crystal's bands, which is crude at 10²¹ per cm³. Phonon drag and polarons are left out, and whether the crystal can be so doped or so heated isn't calculated.", "The remaining notes are on the crystal's structure and ground state.", "r²SCAN puts Cu's and Ag's filled d levels too high, so such a compound's gap is typically 0.6 to 1.1 eV too narrow, and can close."], "caution": "Some of these results are doubtful; see the notes after them.", "structure": {"cell": {"a": 20.159, "b": 6.063, "c": 6.063}, "sites": [["Ag", "8e", 0.25, 0.2476, 0.25], ["Ba", "8d", 0.4131, 0, 0], ["Zn", "4a", 0, 0, 0], ["O", "8f", 0, 0.2156, 0.2156], ["Se", "8d", 0.163, 0, 0]], "relaxed_in": "r²SCAN", "starting_structure": "a calculated one from the Materials Project"}, "values": {"net_doping_per_cm3": [1e+18, 1e+19, 1e+20, 1e+21], "seebeck_coefficient_microvolt_per_K": {"300 K": [-322, -142, -39, null], "600 K": [-413, -222, -76, null], "900 K": [-468, -274, -109, null]}, "seebeck_coefficient_with_scattering_by_density_of_states_microvolt_per_K": {"300 K": [-275, -103, -17, null], "600 K": [-360, -172, -36, null], "900 K": [-410, -217, -58, null]}, "seebeck_coefficient_by_axis_microvolt_per_K": {"a": {"300 K": [-323, -144, -39, null], "600 K": [-414, -223, -76, null], "900 K": [-468, -274, -106, null]}, "b": {"300 K": [-321, -142, -39, null], "600 K": [-412, -221, -76, null], "900 K": [-468, -274, -110, null]}, "c": {"300 K": [-321, -142, -39, null], "600 K": [-412, -221, -76, null], "900 K": [-468, -274, -110, null]}}, "conductivity_over_relaxation_time_1e18_per_ohm_m_s": {"300 K": [0.1, 1.0, 8.3, null], "600 K": [0.097, 0.95, 8.0, null], "900 K": [0.09, 0.88, 7.7, null]}, "conductivity_over_relaxation_time_by_axis_1e18_per_ohm_m_s": {"a": {"300 K": [0.099, 0.97, 8.2, null], "600 K": [0.094, 0.92, 8.0, null], "900 K": [0.088, 0.86, 7.5, null]}, "b": {"300 K": [0.11, 1.0, 8.3, null], "600 K": [0.098, 0.96, 8.1, null], "900 K": [0.091, 0.89, 7.7, null]}, "c": {"300 K": [0.11, 1.0, 8.3, null], "600 K": [0.098, 0.96, 8.1, null], "900 K": [0.091, 0.89, 7.7, null]}}, "undoped_seebeck_coefficient_microvolt_per_K": {"900 K": -653}, "undoped_seebeck_coefficient_with_scattering_by_density_of_states_microvolt_per_K": {"900 K": -1051}, "undoped_seebeck_coefficient_by_axis_microvolt_per_K": {"a": {"900 K": -1144}, "b": {"900 K": -480}, "c": {"900 K": -478}}, "undoped_conductivity_over_relaxation_time_1e18_per_ohm_m_s": {"900 K": 3.1e-05}, "undoped_conductivity_over_relaxation_time_by_axis_1e18_per_ohm_m_s": {"a": {"900 K": 2.4e-05}, "b": {"900 K": 3.4e-05}, "c": {"900 K": 3.4e-05}}, "undoped_carriers_of_each_sign_per_cm3": {"900 K": 270000000000000.0}, "fermi_level_above_the_conduction_band_bottom_eV": {"300 K": [-0.03, 0.05, 0.26, null], "600 K": [-0.12, 0.02, 0.25, null], "900 K": [-0.23, -0.04, 0.23, null]}, "conductivity_mass_in_electron_masses": {"300 K": [0.27, 0.28, 0.34, null], "600 K": [0.29, 0.3, 0.35, null], "900 K": [0.31, 0.32, 0.37, null]}, "seebeck_mass_in_electron_masses": {"300 K": [0.26, 0.26, 0.28, null], "600 K": [0.27, 0.27, 0.28, null], "900 K": [0.27, 0.28, 0.29, null]}, "highest_power_factor_over_relaxation_time_1e10_W_per_m_K2_s": {"300 K": 2.0, "600 K": 5.5, "900 K": 9.5}, "doping_at_that_power_factor_per_cm3": {"300 K": 1e+19, "600 K": 3e+19, "900 K": 6e+19}, "seebeck_coefficient_at_that_power_factor_microvolt_per_K": {"300 K": -135, "600 K": -139, "900 K": -144}, "gap_of_these_bands_eV": 1.91}, "ground_state": {"method": "r²SCAN", "program": "dft", "energy_above_hull_meV_per_atom": 21, "magnetic_order": "none"}, "notes_on_the_results": {"notes": ["The bands are r²SCAN's, corrected by a fit to HSE06's own levels at 36 k-points. Near the edges the fit misses a point that is left out of it by about 3 meV, on average.", "The bands have a gap of 1.91 eV, against a gap of 1.44 eV in r²SCAN with spin–orbit coupling.", "Within 0.3 eV of their bottom, the conduction bands have minima at Γ (one valley).", "The sums count the calculated bands' states within 1.2 eV of the band edges, with BoltzTraP2's limit on the Fermi function's argument (fd._FD_XMAX) set to 60. For the second set, our script finds the mean squared velocity at each energy in bins of 0.005 meV, on up to eight randomly shifted k-meshes.", "BoltzTraP2 interpolated the bands from 501 k-points that symmetry leaves distinct, and misses further points near the edges by about 1 meV. The crystal's lattice planes lie up to 10.1 Å apart, so each k-point near a band edge was put on a line of 16 across the zone, at right angles to those planes. As a check, the sums were repeated with lines of half as many, and with a Fourier series that is smoother from one line to the next, each time with other random shifts. That changes the given tables of Seebeck coefficients and conductivities by 1% or less, with a coefficient's size taken as at least 86 μV/K and at most 500.", "The undoped values hang on the gap, and the coefficient above all on the assumption that electrons and holes have the same relaxation time. At 900 K they hold only for a perfect crystal, since a real one's defects can outnumber so few carriers. At 300 and 600 K so few carriers cross the gap that they aren't given.", "A null Seebeck coefficient at one doping is where the Fermi level would lie over 0.5 eV beyond the gap, which wasn't calculated."]}, "run_times": {"this_property": ["r²SCAN+SOC single point with band energies, 6 runs (18 atoms, 36 k-points): from 14 s (bands at 6 k-points) to 63 s (bands at 64 k-points) on 16 vCPUs, summing to 3.1 min.", "Gaussian-process model of a hybrid's correction to the bands, 3 runs: 1 to 2 s each on 4 vCPUs (Intel Xeon), summing to 4 s.", "HSE06+SOC single point with band energies, 5 runs (18 atoms, 15 k-points, bands at 6 k-points, light settings): 60 s to 2.4 min each on 32 vCPUs, summing to 7.2 min.", "r²SCAN+SOC single point with band energies, 6 runs (18 atoms, 36 k-points): from 60 s to 2.9 min (both of those: bands at 65 k-points) on 16 vCPUs (Intel Xeon), summing to 13 min.", "BoltzTraP2, band interpolation and Boltzmann transport, 3 runs (18 atoms, 10 bands): from 17 s (267 irreducible k-points) to 20 s (501 irreducible k-points) on 4 vCPUs (Intel Xeon), summing to 54 s.", "BoltzTraP2, band interpolation and search for valleys (18 atoms, 10 bands, 114 irreducible k-points): 3 s on 4 vCPUs (Intel Xeon).", "Together these used 8.2 vCPU-hours."]}}